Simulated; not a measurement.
{"formula": "CoCrSe3", "space_group": "Cmc2_1", "property": "Bader charges", "method": {"name": "r²SCAN, with Bader's analysis of the density", "program": "our DFT code", "known_error": "In our tests on over 100 crystals, our DFT code's and VASP's mean charges of an element differed by 0.01 e in the median, and by about 0.3 e at most, in perchlorates, where our DFT code's match a calculation with all the electrons."}, "notes": ["Sites are numbered by element in the order of the structure's list, and are given only where an element's atoms differ by 0.05 e or more.", "A Bader charge is not an oxidation state: in a salt it's usually smaller, and in an alloy it also counts how the atoms share the space.", "Our own script averages the atoms' charges, and gives any maximum of the density on a bond between two like atoms of a non-metal or metalloid to those atoms.", "Electrons between the atoms, as in an electride, count as an atom's unless the density has a maximum there.", "The remaining notes are on the crystal's structure and ground state.", "Without a U, r²SCAN can turn an insulating sulfide or selenide with moments into a metal, as r²SCAN did GaV₄S₈ in our tests, though most such metals had no gap in HSE06 either.", "r²SCAN can give a metal moments that are too large, or that the real one lacks, and can choose the wrong order."], "structure": {"cell": {"a": 3.689, "b": 18.877, "c": 5.291}, "sites": [["Co", "4a", 0, 0.0052, 0], ["Cr", "4a", 0, 0.3289, 0.0172], ["Se", "4a", 0, 0.117, 0.25], ["Se", "4a", 0, 0.2119, 0.7986], ["Se", "4a", 0, 0.4471, 0.2332]], "relaxed_in": "r²SCAN", "starting_structure": "a calculated one from the Alexandria database"}, "values": {"mean_charges_e": {"Co": 0.64, "Cr": 1.23, "Se": -0.62}, "charges_of_unlike_sites_e": {"Se1": -0.6, "Se2": -0.67, "Se3": -0.61}, "mean_basin_volumes_Å3": {"Co": 10.9, "Cr": 10.6, "Se": 23.6}}, "ground_state": {"method": "r²SCAN", "program": "our DFT code", "energy_above_hull_meV_per_atom": 102, "magnetic_order": "ferromagnetic"}, "run_times": {"this_property": ["Our DFT code, r²SCAN single point with Bader charges (10 atoms, 480 k-points, spin-polarised): 57 s on 16 vCPUs (AMD EPYC)."]}}